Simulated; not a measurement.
{"formula": "Fe2IrPt", "space_group": "I4/mmm", "property": "electric field gradients and quadrupole couplings", "method": {"name": "r²SCAN", "program": "dft", "known_error": "These runs use the DFT code's usual PAW data, as the ground state did."}, "notes": ["The gradients are for atoms at rest. Vzz is the tensor's principal value of largest size. A coupling is the size of eQVzz/h, for the isotope's tabulated quadrupole moment Q (Stone, IAEA, INDC(NDS)-0833, 2021).", "Spin–orbit coupling is left out, which can move the gradients at and beside Ir and Pt. In our tests it moved some heavy elements' by next to nothing, and Bi's in Bi₂Se₃ by over half.", "We haven't compared a gradient at Pt with measurement, so the known error doesn't cover it.", "The gradients are those of the magnetic state, whose order, uneven filling of the orbitals or slight distortion can give a site a gradient or an asymmetry that the structure's symmetry forbids. Where it makes a site's atoms differ, the largest is given. An NQR line leaves out the hyperfine field of that order, which would split it.", "The remaining notes are on the crystal's structure and ground state.", "r²SCAN puts the magnetic metals Cr, Fe and Co too low in energy beside many of their compounds, so one that has been made can seem unstable, most of all where that element is among its competing phases.", "r²SCAN can give a metal moments that are too large, or that the real one lacks, and can choose the wrong order."], "caution": "Some of these results are doubtful; see the notes after them.", "structure": {"cell": {"a": 3.94, "c": 7.006}, "sites": [["Fe", "4d", 0, 0.5, 0.25], ["Ir", "2a", 0, 0, 0], ["Pt", "2b", 0, 0, 0.5]], "relaxed_in": "r²SCAN", "starting_structure": "a calculated one from the Alexandria database"}, "values": {"sites": {"Fe": {"Vzz_1e21_V_per_m2": -0.62, "asymmetry": 0.0}, "Ir": {"Vzz_1e21_V_per_m2": 5.58, "asymmetry": 0.0, "Vzz_axis": "along c", "isotope": "191Ir", "quadrupole_coupling_size_MHz": 110, "highest_NQR_line_MHz": 55.1}, "Pt": {"Vzz_1e21_V_per_m2": 9.33, "asymmetry": 0.0}}}, "ground_state": {"method": "r²SCAN", "program": "dft", "energy_above_hull_meV_per_atom": 5, "magnetic_order": "antiferromagnetic"}, "notes_on_the_results": {"notes": ["By Löwdin's projections in the DFT code, Ir's d orbitals hold 8.15 electrons, and dxy + dx²−y² − (dxz + dyz)/2 − dz² is −0.08, with z along the axis of Vzz. These counts move charge from anions to cations, so they compare only between sites with like neighbours, and to about 0.03 electron. A positive imbalance makes Vzz more positive, but uneven p orbitals, which aren't counted, often outweigh it.", "The gradient at Pt is what is left of large parts that cancel.", "The gradient at Ir is less sure than the known error says.", "At Fe and Pt, a coarser mesh of k-points may change the gradient by up to a quarter, or by 0.04 × 10²¹ V/m² where it is small."]}, "run_times": {"this_property": ["r²SCAN single point with electric field gradients (4 atoms, 19,200 k-points, spin-polarised): 2.2 min on 16 vCPUs (Intel Xeon).", "r²SCAN single point with electric field gradients on a coarser k-mesh as a check (4 atoms, 7,776 k-points, spin-polarised): 92 s on 4 vCPUs (Intel Xeon).", "r²SCAN single point (4 atoms, 3,888 k-points, spin-polarised): 87 s on 4 vCPUs (AMD EPYC).", "Together these used 47 vCPU-minutes."]}}